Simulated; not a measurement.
{"formula": "IrAuSn2", "space_group": "P-3m1", "property": "electron–phonon coupling and superconductivity", "method": {"name": "Harmonic phonons and their coupling to the electrons by linear response in r²SCAN, without spin–orbit coupling, and then the isotropic Eliashberg equations, with an assumed μ* of 0.13, the conventional value (arXiv:cond-mat/9604124), which we take at the phonons' root mean square energy", "program": "dft", "known_error": "In our tests on 39 superconductors it gave 0.3 to 5.5 times the measured transition temperature, and typically 1.3 times, on 20 its λ was typically 1.5 times the value inferred from experiment, and a few metals that hardly superconduct, or don't, got transitions of up to 12 K."}, "notes": ["The mesh of phonons stands for a supercell 11 Å wide. The electrons' smearing of 0.4 eV, with which the phonons were calculated, can hide a weak charge-density wave. For the sums over the Fermi surface, the phonons and their coupling were interpolated onto a much denser mesh.", "Spin–orbit coupling is left out, which may matter with Ir and Au.", "Our own script gets the gap at 0 K, which is Δ and not 2Δ, from the isotropic transition by Mitrović's fit, the coherence length from that gap, and the penetration depth from λ and the plasma energy, as means over directions for a crystal without defects."], "caution": "Some of these results are doubtful; see the notes after them.", "structure": {"cell": {"a": 4.194, "c": 5.506}, "sites": [["Ir", "1a", 0, 0, 0], ["Au", "1b", 0, 0, 0.5], ["Sn", "2d", "1/3", "2/3", 0.2186]], "relaxed_in": "r²SCAN", "starting_structure": "a calculated one from the Open Quantum Materials Database"}, "values": {"electron_phonon_coupling_lambda": 0.49, "lambda_by_the_element_that_moves": {"Ir": 0.13, "Au": 0.16, "Sn": 0.2}, "three_lowest_branches_share_of_lambda_percent": 50, "most_strongly_coupled_share_of_the_zone_that_gives_half_of_lambda_percent": 44, "superconducting_temperature_K": 0.59, "superconducting_temperature_at_other_mu_star_K": {"0.10": 1.0, "0.16": 0.29}, "superconducting_temperature_anisotropic_K": 0.63, "superconducting_temperature_by_mcmillans_formula_K": 0.68, "superconducting_temperature_by_allen_and_dynes_formula_K": 0.7, "superconducting_gap_meV": 0.09, "london_penetration_depth_nm": 37, "coherence_length_nm": 1500, "sommerfeld_coefficient_with_phonon_enhancement_mJ_per_K2_per_mol_of_formula_units": 5.4, "states_of_both_spins_at_fermi_level_per_eV_per_atom": 0.38, "plasma_energy_eV": 6.5, "root_mean_square_fermi_speed_1e6_m_per_s": 0.95, "coupling_weighted_logarithmic_mean_phonon_energy_meV": 9.1, "coupling_weighted_root_mean_square_phonon_energy_meV": 11, "lambda_times_mean_square_phonon_energy_meV2": 64, "phonon_energy_below_which_half_of_lambda_lies_meV": 8.1, "highest_phonon_energy_meV": 24}, "ground_state": {"method": "r²SCAN", "program": "dft", "energy_above_hull_meV_per_atom": 4, "magnetic_order": "none"}, "notes_on_the_results": {"notes": ["The anisotropic transition temperature is from equations that let the gap vary over the Fermi surface, and follow the density of states away from the Fermi level. At a quarter of that temperature, the middle 90% of the states at the Fermi level have gaps of 0.075 to 0.116 meV, a spread of 43% of their mean. With a transition under 1 K, that spread is unsure, and isn't among the values.", "With an eighth of the points on the mesh for the Fermi surface, λ comes out within 1%, and the transition within 0.1 K. The full mesh's density of states is within 3% of the converged one. The phonons' own mesh wasn't refined. At q = (0.5, 0, 0) and q = (0.5, 0, 0.5) in the reciprocal axes of the cell that is given, where a distortion would double the primitive cell, the phonons are merely interpolated, so an instability there could be missed."]}, "run_times": {"this_property": ["r²SCAN single point (4 atoms, 144 k-points): 7 s on 4 vCPUs (Intel Xeon).", "r²SCAN relaxation (4 atoms, 525 k-points, 5 steps): 12 s on 4 vCPUs (Intel Xeon).", "r²SCAN relaxation (4 atoms, 2,916 k-points, 5 steps): 15 s on 16 vCPUs (Intel Xeon).", "r²SCAN DFPT electron–phonon coupling with its ground state, Boltzmann resistivity and Eliashberg equations (4 atoms, 486 k-points, 18-point q-mesh, 9,216-point fine k- and q-mesh): 7.3 min on 16 vCPUs (AMD EPYC).", "Together these used 2.0 vCPU-hours."]}}